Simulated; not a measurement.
{"formula": "Ca2Ir2O7", "space_group": "Fd-3m", "property": "relaxed structure and formation energy", "method": {"name": "r²SCAN", "program": "our DFT code", "known_error": "On oxides and halides in our tests, it missed measured formation enthalpies by 0.07 eV per atom and volumes by 1% on average. Its competing phases and elements may have used any of our builds. Put on one zero, their energies agreed within 0.13 meV per atom in nine of ten, but about one magnetic run in fifty ended in another state."}, "notes": ["A learned potential took the relaxation's first steps, and DFT finished it. No distortion of lower symmetry was looked for, except any that an order of spins or orbitals brings, so the crystal may be unstable against one.", "The values with spin–orbit coupling rest on a further run, with no atom moved and the spins started along c. All the others leave it out. In our tests on six compounds, our DFT code and VASP differed by 0.01 eV per atom on average in the coupling's effect on the formation energy.", "The hull is built from a list of measured and predicted phases of these elements, in the same method. Most of those were relaxed by a learned potential and then loosely by DFT, which in a few left the potential's cell as it was.", "In our tests the cohesive energies of 22 transition metals missed by 0.4 eV per atom on average, and a compound carries its elements' errors in proportion.", "The states at the Fermi level are averaged over about 0.1 eV.", "A label such as O1 counts that element's sites, in the structure's order.", "The formation energy is relative to fcc Ca, fcc Ir and O₂ molecules.", "Our list of phases has no other structure of this formula, so none was compared.", "Without a U, r²SCAN can turn an insulating oxide or halide with moments into a metal.", "r²SCAN can give a metal moments that are too large, or that the real one lacks, and can choose the wrong order."], "caution": "Some of these results are doubtful; see the notes after them.", "structure": {"origin_choice": 2, "cell": {"a": 10.189}, "sites": [["Ca", "16c", 0, 0, 0], ["Ir", "16d", 0.5, 0.5, 0.5], ["O", "8a", 0.125, 0.125, 0.125], ["O", "48f", 0.4279, 0.125, 0.125]], "relaxed_in": "r²SCAN", "before_relaxation": {"source": "a calculated one from the Alexandria database", "space_group": "Fd-3m", "origin_choice": 2, "cell": {"a": 10.308}, "sites": [["Ca", "16c", 0, 0, 0], ["Ir", "16d", 0.5, 0.5, 0.5], ["O", "8a", 0.125, 0.125, 0.125], ["O", "48f", 0.427, 0.125, 0.125]]}}, "values": {"formation_energy_eV_per_atom": -1.795, "energy_above_hull_meV_per_atom": 0, "cohesive_energy_eV_per_atom": 5.28, "band_gap_eV": 0.0, "states_at_fermi_level_per_eV_per_atom": 0.44, "unenhanced_sommerfeld_coefficient_mJ_per_K2_per_mol_of_atoms": 1.04, "density_g_per_cm3": 7.24, "volume_Å3_per_atom": 12.02, "magnetic_order": "ferromagnetic", "kind_of_order_is_decided_in_this_method": true, "net_moment_μB_per_formula_unit": 0.91, "formation_energy_with_spin_orbit_eV_per_atom": -1.824, "band_gap_with_spin_orbit_eV": 0.0, "dimensions_of_bonding": 3, "is_polar": false, "nearest_neighbours_Å": {"Ir–O": 1.95, "Ca–O": 2.21}, "neighbours": {"Ca": "8 O (2 at 2.21 and 6 at 2.56 Å, the nearest two 180° apart)", "Ir": "6 O at 1.95 Å [IrO₆ octahedron, angles 86 to 94°]", "O1": "4 Ca at 2.21 Å", "O2": "2 Ir at 1.95 Å (136° apart) and 2 Ca at 2.56 Å"}, "shortest_distances_of_other_pairs_Å": {"Ca–Ca": 3.6, "Ca–Ir": 3.6, "Ir–Ir": 3.6}, "lowest_mixture_of_other_formulas": [{"formula": "CaIr2O6", "space_group": "Pnma", "share_of_atoms": 0.545, "formation_energy_eV_per_atom": -1.411, "structure_is_by_analogy": true}, {"formula": "Ca5Ir3O12", "space_group": "P-62m", "share_of_atoms": 0.303, "formation_energy_eV_per_atom": -2.159, "structure_is_from": "OQMD"}, {"formula": "Ca3IrO6", "space_group": "R-3", "share_of_atoms": 0.151, "formation_energy_eV_per_atom": -2.364, "structure_is_from": "OQMD"}], "energy_above_that_mixture_meV_per_atom": -13}, "notes_on_the_results": {"notes": ["Through its 8 O, Ca shares edges with 6 Ca and 6 Ir. Through its 6 O, Ir shares edges with 6 Ca, and corners with 6 Ir (Ir–O–Ir 136°).", "The relaxed crystal is itself among the listed phases, one from Alexandria.", "Its states at the Fermi level have no value with spin–orbit coupling, since the ground state and the further runs with it and without it don't all have the same net moment, which may or may not be the coupling's doing.", "The moments vanish in a run with spin–orbit coupling, so the magnetic order that is given may exist only without it."]}, "run_times": {"relaxation_and_ground_state": ["The learned potential PET-MAD, first guess at the structure, which DFT may not use (22 atoms): 12 s on 4 vCPUs (AMD EPYC).", "Our DFT code, r²SCAN single point, 10 runs (22 atoms): from 10 s (5×5×5 k-mesh, light settings) to 46 s (4×4×4 k-mesh, spin-polarised, light settings) on 4 vCPUs, summing to 4.1 min.", "Our DFT code, r²SCAN single point, 11 runs (spin-polarised): from 8 s (22 atoms, 5×5×5 k-mesh, light settings) to 70 s (44 atoms, 216 k-points) on 16 vCPUs, summing to 4.6 min.", "Our DFT code, r²SCAN relaxation, 6 runs (spin-polarised): from 11 s (22 atoms, 5×5×5 k-mesh, 5 steps) to 2.4 min (44 atoms, 200 k-points, 3 steps) on 16 vCPUs, summing to 6.5 min.", "Our DFT code, r²SCAN single point, 5 runs (spin-polarised): from 14 s (22 atoms, 128 k-points, light settings) to 5.9 min (22 atoms, 432 k-points) on 16 vCPUs (AMD EPYC), summing to 7.8 min.", "Our DFT code, r²SCAN single point (22 atoms, 4×4×4 k-mesh, spin-polarised, light settings): 49 s on 4 vCPUs (Intel Xeon).", "Our DFT code, r²SCAN single point with band energies (22 atoms, 7×7×7 k-mesh, bands at 101 k-points, spin-polarised): 37 s on 16 vCPUs (AMD EPYC).", "Our DFT code, r²SCAN single point with density of states (22 atoms, 4×4×4 k-mesh, 8×8×8 k-mesh for the density of states, spin-polarised): 18 s on 16 vCPUs (AMD EPYC).", "Our DFT code, r²SCAN+SOC single point with density of states, 3 runs (22 atoms, 4×4×4 k-mesh, 8×8×8 k-mesh for the density of states): 5.5 to 14 min each on 16 vCPUs, summing to 29 min.", "Together these used 13 vCPU-hours."]}}